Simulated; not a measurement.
{"formula": "C8H9NOS", "space_group": "P-1", "property": "band gap under pressure", "method": {"name": "r²SCAN+rVV10, from cells of slightly less and more volume with the shape and atoms relaxed, at 0 K", "program": "dft", "known_error": "In our tests of r²SCAN on nine mostly stiff crystals without moments, the gap's dE/d ln V was on average 1.0 eV from the measured one and its dE/dP 7 meV per GPa, though a soft crystal's error per GPa can be many times that."}, "notes": ["Its molecules, chains or layers are only weakly bound to one another, so the modulus, and any slope per GPa, is rough.", "The remaining notes are on the crystal's structure and ground state.", "In a crystal of molecules, the gap in r²SCAN+rVV10 was typically 35 to 45% narrower than by G₀W₀ in our tests."], "caution": "Some of these results are doubtful; see the notes after them.", "values": {"gap_slope_with_pressure_meV_per_GPa": -79.5, "gap_slope_with_log_volume_eV": 0.9, "least_direct_gap_slope_with_log_volume_eV": 0.78, "hydrostatic_bulk_modulus_GPa": 11.4}, "structure": {"cell": {"a": 5.693, "b": 8.12, "c": 9.555, "alpha": 63.28, "beta": 76.71, "gamma": 83.33}, "sites": [["C", "2i", -0.0053, 0.2823, 0.4912], ["C", "2i", 0.0659, 0.2071, 0.228], ["C", "2i", 0.1458, 0.7039, 0.7337], ["C", "2i", 0.1803, 0.6665, 0.6017], ["C", "2i", 0.2047, 0.1923, 0.4524], ["C", "2i", 0.2408, 0.1541, 0.3215], ["C", "2i", 0.2858, 0.207, 0.9742], ["C", "2i", 0.3353, 0.6442, 0.1401], ["H", "2i", 0.0329, 0.9146, 0.903], ["H", "2i", 0.0315, 0.6891, 0.4059], ["H", "2i", 0.2808, 0.664, 0.8074], ["H", "2i", 0.2356, 0.5601, 0.1124], ["H", "2i", 0.2351, 0.77, 0.1321], ["H", "2i", 0.3441, 0.5966, 0.5716], ["H", "2i", 0.341, 0.1509, 0.5252], ["H", "2i", 0.4012, 0.0815, 0.2914], ["H", "2i", 0.3759, 0.5663, 0.2591], ["O", "2i", 0.4453, 0.3104, 0.979], ["N", "2i", 0.0959, 0.1647, 0.0958], ["S", "2i", 0.3116, 0.1423, 0.8275]], "relaxed_in": "r²SCAN+rVV10", "starting_structure": "a measured one from the Crystallography Open Database"}, "ground_state": {"method": "r²SCAN+rVV10", "program": "dft", "energy_above_hull_meV_per_atom": 189, "band_gap_eV": 3.66, "magnetic_order": "none"}, "notes_on_the_results": {"notes": ["With 2% less and more volume (steps of 0.02 in ln V), and the shape and atoms relaxed, the pressure changes by +0.24 and −0.21 GPa, which is a bulk modulus of 11.4 GPa. Each 1% of volume changes a by 0.41%, b by 0.26% and c by 0.20%, and the angles too.", "The r²SCAN+rVV10 gap changes by −18 meV when squeezed and by +18 meV when stretched, so dE/d ln V is 0.90 eV and dE/dP is −79.5 meV per GPa.", "The least direct gap changes by −16 meV when squeezed and by +15 meV when stretched, so its dE/d ln V is 0.78 eV and its dE/dP is −68.5 meV per GPa.", "A slope of under 1 eV in the volume is within the method's error, so even its sign is unsure.", "The remaining notes are on the crystal's structure and ground state.", "Its volume ends 7% smaller than in the measured structure from which it began. The calculation leaves out thermal and zero-point expansion."]}, "run_times": {"this_property": ["r²SCAN+rVV10 relaxation in a fixed cell, 11 runs (40 atoms, 112 k-points): from 17 s (1 step) to 88 s (9 steps) on 16 vCPUs, summing to 8.2 min.", "r²SCAN+rVV10 single point with band energies, 3 runs (40 atoms, 36 k-points): from 18 s (bands at 81 k-points) to 22 s (bands at 79 k-points) on 16 vCPUs, summing to 61 s.", "Together these used 2.5 vCPU-hours."]}}